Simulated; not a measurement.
{"formula": "LaGa2", "space_group": "P6/mmm", "property": "Raman spectrum", "method": {"name": "harmonic modes at Γ, from force constants by perturbation theory in r²SCAN", "program": "The DFT code, with our own scripts for the modes and their symmetries", "known_error": "In our tests on 8 metals, half of 23 measured Raman lines were met within 2.1%, but three were 13 to 15% off."}, "notes": ["The lines' areas aren't calculated.", "The k-points can move a metal's low modes far: in our tests a denser mesh raised one by half in one metal, and made a large imaginary one real in another."], "caution": "Some of these results are doubtful; see the notes after them.", "values": {"lines_allowed_by_symmetry": 1, "strongest_line_cm-1": 247, "strongest_line_percent_of_area": null, "strongest_line_efficiency_1e-9_per_cm_per_sr": null, "total_efficiency_1e-9_per_cm_per_sr": null, "lines": [{"frequency_cm-1": 247, "symmetry": "E2g", "kinetic_energy_and_motion": "Ga 100%"}], "optical_modes_by_where_symmetry_allows_them": {"Raman": "E2g", "infrared": "A2u + E1u", "neither Raman nor infrared": "B1g"}}, "structure": {"cell": {"a": 4.296, "c": 4.49}, "sites": [["La", "1a", 0, 0, 0], ["Ga", "2d", "1/3", "2/3", 0.5]], "relaxed_in": "r²SCAN", "starting_structure": "a measured one from the Crystallography Open Database"}, "ground_state": {"method": "r²SCAN", "program": "dft", "energy_above_hull_meV_per_atom": 0, "magnetic_order": "none"}, "notes_on_the_results": {"notes": ["In r²SCAN the crystal has no gap, so any laser would be in resonance.", "A separate calculation of its harmonic spectrum, by frozen waves, found no imaginary mode at its own wavevectors."]}, "run_times": {"this_property": ["r²SCAN DFPT Γ-point phonons with their ground state (3 atoms, 15×15×15 k-mesh): 1.7 min on 16 vCPUs (AMD EPYC)."]}}